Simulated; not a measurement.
{"film": "amorphous In–Ga–Zn oxide (In:Ga:Zn = 1:2:1)", "defect": "one added H", "method": "Plane-wave PAW DFT in VASP 6.6.1, with the potentials In_d, Ga_d_GW, Zn, O and H, at 450 eV, in a periodic amorphous cell of about 72 metal atoms, made self-consistent at the one k-point (¼, ¼, ¼). Each run begins with a rough one in PBEsol, which in a charged cell gives a BRMIX warning, as it starts from neutral atoms. Every run is a single point at a structure that r²SCAN relaxed in our DFT code, in a cell that a learned potential had quenched. A defect's structure is a minimum from a search about one site. It needn't be the lowest there, nor its charge the stable one. The cell has one defect for about 100 O, and a uniform background cancels any charge. Its O are matched to the perfect film's by the least movement, which also names any vacant site, and a distance from the defect is from the nearest of that site and its H. r²SCAN and LAK are meta-GGAs, and HSE06 is a screened hybrid. A shift is a core electron's binding energy, as XPS sees it, less its element's mean in the perfect cell. An initial-state shift has no hole, and is that of the depth of r²SCAN's 1s level, for the metals too. A shift with the hole comes from the cost in total energy of taking an electron from one atom's O 1s, In 3d, Ga 2p or Zn 2p shell and out of the cell, while the valence electrons relax, without spin, and the atoms and the other core electrons are held. That cost less the 1s level's depth is set against its mean over eight O, or two atoms of that metal, drawn at random from the perfect cell, and the difference is added to the initial-state shift. A defect's cell is aligned with the perfect one on the levels of the half of the atoms that lie furthest from the defect. The atoms described are any hydroxyl's O, the nearest metal to any H on metal and, where electrons are trapped, the nearby metal or pair of metals whose spheres gain most s electrons in r²SCAN. Beside an H, those must also match the metals that hold the electrons in our DFT code. If that leaves no O or no metal, the most changed one is added, which is that within 4 Å whose 1s level the defect moves most, up or down. In, Ga and Zn count as bonded to O within 2.65, 2.35 and 2.5 Å, and to H within 2.45, 2.2 and 2.25, and H to O within 1.3.", "film's_making": "The film is modelled by 8 cubic, periodic and stoichiometric cells of 171 atoms, with no surface and no hydrogen of their own. A learned potential cooled each from a melt, at 10 K/ps from 1,900 to 700 K, at no pressure. r²SCAN relaxed the cells to zero pressure, though a cube keeps a shear stress of about 1 GPa, and aged them: it put a vacancy (neutral, and +2) or a proton at each O, or a hydride beside each metal atom, relaxed, undid that and relaxed again, and kept any form that was over 0.04 eV lower with no O–O or metal–metal bond. A wider search can still find lower ones. A sputtered or ALD film isn't made so, and its structure may differ.", "known_errors": "An initial-state shift can have the wrong sign beside a defect: in our first 450 or so defects, r²SCAN's hole added 0.4 to 1.0 eV at a hydroxyl, and took 0.3 to 1.0 eV from a metal with trapped electrons, 0.2 ± 0.1 from a hydride's metal and 0.1 ± 0.2 from an O beside a vacancy. Beside a charged defect that was alone, with no free carriers, the shifts would be roughly 0.2 eV higher for each positive charge and lower for each negative one, which can be 100% of them, and that isn't added. The few drawn atoms leave the zero of the shifts with a hole unsure by about 0.04 eV, or 8% of a shift of 0.5 eV. In five defects' cells, a cutoff of 600 eV or four k-points moved r²SCAN's shifts by at most 0.01 eV, or 2% of their mean size. Between gases, such shifts were within about 5% of those of PySCF with all electrons, though each metal had only two or three gases. No larger cell was tried, and no second code has repeated a film.", "lab_check": "Against hydroxyls' measured O 1s shifts in eight crystalline hydroxides and oxyhydroxides, r²SCAN's were 14% (0.16 eV) off on average, mostly too small, which passes our bar of 25%. LAK's and HSE06's were 12% off. In amorphous InGaZnO₄, ZnGa₂O₄ and ZnAl₂O₄, seven separations of O 1s from a metal's line, less the same in that metal's own oxide, were 92% (0.23 eV) off in r²SCAN, which misses that bar, though the sources themselves scatter by 0.1 to 0.3 eV. The shifts of metal–metal bonds in GaSe and InSe had the right sign and were 33% too small, but are too few for a test. No shift at a vacancy or a hydride was checked.", "series": "XPS shifts: added H atoms in amorphous In–Ga–Zn oxide (In:Ga:Zn = 1:2:1)", "cell": {"name": "cell 1, site 136", "atoms_with_no_defect": "In18 Ga36 Zn18 O99", "side_Å": 12.86, "film's_density_g/cm³": 5.66}, "charge": "−1", "hydrogen_is": "a hydroxyl", "atoms_within_4_Å_of_the_defect_or_described_below,_by_their_numbers_in_this_cell,_xyz_in_Å": "H 171: 0.00 0.00 0.00; O 89: 0.02 -0.95 0.25; O 136: -0.05 1.51 -0.78; Ga 43: 1.01 0.55 -2.19; Ga 42: 1.61 -1.34 1.48; Ga 41: -1.28 -1.01 2.02; Ga 48: 1.53 2.12 0.13; In 3: -1.74 -1.49 -1.28; O 93: 2.41 0.64 -0.92; O 77: -0.34 -0.60 -2.61; Zn 61: -1.18 1.44 1.99; Ga 45: -1.83 1.91 -1.27; O 97: 2.45 0.27 1.73; O 101: -2.69 -1.41 0.65; O 152: 0.66 2.52 1.77; O 130: -2.62 1.78 0.61; O 167: -3.00 0.34 -1.37; O 163: 0.20 -2.28 2.41; O 107: 2.23 -2.66 0.38; Ga 39: -3.74 0.20 0.57; O 112: -0.75 -3.37 -1.58; Zn 69: 1.76 1.66 3.10; Zn 68: 0.99 -3.76 -0.79", "about_this_form": ["Its H is bonded as at charge +1, and metals nearby trap the two further electrons. Except in Ga-rich films with no In, such forms nearly always lie over their site's form at +1 in HSE06, even with the Fermi level at the conduction edge."], "atoms": [{"line": "O 1s of atom 89", "is": "a hydroxyl's O", "neighbours_(and_how_many_O_each_metal_has)": "Ga at 2.05 Å (5 O), Ga at 2.20 Å (4 O), In at 2.40 Å (7 O); H at 0.984 Å", "from_the_defect_Å": 0.98, "in_the_perfect_film": "Ga at 1.84 Å (4 O), Zn at 1.93 Å (4 O), Ga at 1.95 Å (5 O)", "moved_from_there_Å": 1.68, "initial-state_shift_in_r²SCAN_eV": -0.02, "of_which_the_change_from_the_perfect_film_eV": 0.2, "shift_with_the_hole_eV": {"r²SCAN": 0.23, "LAK": 0.34, "HSE06": 0.17}}, {"line": "Zn 2p of atom 61", "is": "a metal with a share of the trapped electrons", "neighbours": "O at 2.00, 2.02 and 2.14 Å; nearest metal Ga at 2.45 Å", "from_the_defect_Å": 2.73, "in_the_perfect_film": "O at 1.93, 1.94, 2.01 and 2.04 Å; nearest metal Ga at 2.99 Å", "moved_from_there_Å": 0.52, "s_electrons_gained_in_r²SCAN": 0.11, "initial-state_shift_in_r²SCAN_eV": 0.41, "of_which_the_change_from_the_perfect_film_eV": 0.49, "shift_with_the_hole_eV": {"r²SCAN": -0.3, "LAK": -0.34, "HSE06": -0.39}}, {"line": "Ga 2p of atom 41", "is": "a metal with a share of the trapped electrons", "neighbours": "O at 1.90, 1.99, 2.00 and 2.20 Å; nearest metal Zn at 2.45 Å", "from_the_defect_Å": 2.6, "in_the_perfect_film": "O at 1.80, 1.84, 1.85 and 1.87 Å; nearest metal Ga at 2.90 Å", "moved_from_there_Å": 0.53, "s_electrons_gained_in_r²SCAN": 0.08, "initial-state_shift_in_r²SCAN_eV": -0.34, "of_which_the_change_from_the_perfect_film_eV": -0.23, "shift_with_the_hole_eV": {"r²SCAN": -0.85, "LAK": -0.86, "HSE06": -0.95}}], "other_atoms_within_4_Å": {"columns": "the atom (and its neighbours), its distance from the defect in Å, its initial-state shift in r²SCAN, and the change in that from the perfect film, in eV", "rows": ["O 136 (Ga3) 1.70 -0.13 0.17", "Ga 43 (5 O) 2.47 -0.23 -0.03", "Ga 42 (5 O) 2.57 -0.14 -0.04", "Ga 48 (5 O) 2.62 0.14 0.07", "In 3 (7 O, was 6 O) 2.63 0.06 -0.06", "O 93 (Ga3Zn, was Ga2Zn) 2.66 -0.07 -0.18", "O 77 (In2Ga) 2.70 -0.46 -0.21", "Ga 45 (5 O) 2.93 -0.22 -0.02", "O 97 (Ga2Zn) 3.01 -0.38 0.19", "O 101 (In2Ga2) 3.11 0.04 -0.56", "O 152 (InGaZn2) 3.14 0.09 -0.04", "O 130 (Ga3Zn) 3.22 -0.14 -0.10", "O 167 (InGa2Zn) 3.32 -0.04 -0.16", "O 163 (InGa3) 3.33 0.06 0.27", "O 107 (GaZn3) 3.49 -0.44 -0.07", "Ga 39 (5 O, was 6 O) 3.79 0.15 -0.12", "O 112 (In2Zn2) 3.80 0.03 -0.18", "Zn 69 (4 O) 3.93 -0.12 0.09", "Zn 68 (5 O) 3.97 -0.42 -0.17"]}, "initial-state_shifts_in_r²SCAN_of_the_cell's_98_O_other_than_a_hydroxyl's": {"mean_change_from_the_perfect_film_of_the_11_within_4_Å_eV": -0.08, "greatest_eV": {"here": 0.76, "at_the_same_sites_in_the_perfect_film": 0.74}, "number_over_+0.8_eV": {"here": 0, "at_the_same_sites_in_the_perfect_film": 0}}, "rough_addition_to_the_shifts_beside_the_defect_if_it_were_alone,_with_no_background_or_free_carriers,_as_a_point_charge_in_the_film's_calculated_static_permittivity_eV": -0.22, "mean_seconds_for_one_hole_on_16_vCPUs,_with_the_last_two_starting_from_r²SCAN's_orbitals": {"the start in PBEsol": 227, "r²SCAN": 438, "LAK": 512, "HSE06": 3041}, "run_times": ["r²SCAN ground state, with core levels and field gradients, in VASP, 2 runs (171 to 172 atoms): 694 to 812 s each on 16 vCPUs (AMD EPYC, Intel Xeon).", "single points with a core hole in r²SCAN, then LAK, then HSE06, in VASP, 3 runs (172 atoms): 3,687 to 5,008 s each on 16 vCPUs (AMD EPYC).", "LAK ground state, with core levels and field gradients, in VASP (172 atoms): 1,203 s on 16 vCPUs (AMD EPYC).", "HSE06 ground state, with core levels and field gradients, in VASP (172 atoms): 2,447 s on 16 vCPUs (AMD EPYC)."]}